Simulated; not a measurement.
{"formula": "LaCmO2Br2", "space_group": "P4mm", "property": "relaxed structure and formation energy", "method": {"name": "r²SCAN+rVV10", "program": "dft", "known_error": "On compounds of Pa to Cm in our tests, with or without rVV10, it missed over 50 measured formation enthalpies by 0.07 to 0.08 eV per atom and 147 volumes by 2.2% on average."}, "notes": ["DFT took every step of the relaxation. No distortion of lower symmetry was looked for, except any that an order of spins or orbitals brings, so the crystal may be unstable against one.", "The values with spin–orbit coupling rest on a further run, with no atom moved and the spins started along c. All the others leave it out. With Pa to Cm we haven't tested the coupling's effect on the formation energy against measurement, and it can differ much between functionals and between programs.", "The hull is built from a list of measured and predicted phases of these elements, in the same method. Most of those were relaxed by a learned potential and then loosely by DFT, which in a few left the potential's cell as it was.", "In our tests the cohesive energies of Th to Cm missed by up to 1 eV per atom.", "The density takes Cm's mass number as 247.", "A label such as Br1 counts that element's sites, in the structure's order.", "Our list of phases has no other structure of this formula, so none was compared.", "Nearly all the compounds of Cm from which the hull is built are copies of like elements' compounds, so a missing competing phase is likelier than usual.", "Curium has no stable isotope, so this crystal is radioactive.", "Its gap is called direct or indirect in the zone of the magnetic cell, which is twice as large as the crystal's primitive cell and folds its bands.", "The gap in r²SCAN+rVV10 is typically 20 to 30% too narrow, by our tests.", "With spin–orbit coupling a gap in r²SCAN+rVV10 is usually too narrow, so it needn't be nearer the real one than the gap without.", "r²SCAN+rVV10 can choose the wrong magnetic order, or give one to a crystal that really has none."], "caution": "Some of these results are doubtful; see the notes after them.", "structure": {"cell": {"a": 4.061, "c": 7.495}, "sites": [["La", "1a", 0, 0, 0], ["Cm", "1b", 0.5, 0.5, 0.3187], ["O", "2c", 0.5, 0, 0.1648], ["Br", "1a", 0, 0, 0.5183], ["Br", "1b", 0.5, 0.5, 0.7986]], "relaxed_in": "r²SCAN+rVV10", "before_relaxation": {"source": "a guess, made by putting other elements into another crystal's structure, with its cell estimated from like compounds, by learned potentials and a fit to DFT's volumes", "space_group": "P4mm", "cell": {"a": 3.988, "c": 8.887}, "sites": [["La", "1a", 0, 0, 0], ["Cm", "1b", 0.5, 0.5, 0.2705], ["O", "2c", 0.5, 0, 0.1431], ["Br", "1a", 0, 0, 0.4547], ["Br", "1b", 0.5, 0.5, 0.8141]]}}, "values": {"formation_energy_eV_per_atom": -3.204, "energy_above_hull_meV_per_atom": 9, "cohesive_energy_eV_per_atom": 6.04, "band_gap_eV": 4.14, "gap_is_direct": false, "least_direct_gap_eV": 4.22, "density_g_per_cm3": 7.76, "volume_Å3_per_atom": 20.6, "magnetic_order": "antiferromagnetic", "kind_of_order_is_decided_in_this_method": true, "net_moment_μB_per_formula_unit": 0.0, "formation_energy_with_spin_orbit_eV_per_atom": -3.188, "band_gap_with_spin_orbit_eV": 3.58, "dimensions_of_bonding": 3, "is_polar": true, "nearest_neighbours_Å": {"Cm–O": 2.34, "La–O": 2.38, "Cm–Br": 3.24, "La–Br": 3.24}, "neighbours": {"La": "4 O at 2.38 Å and 5 Br (4 at 3.24 and 1 at 3.61 Å) [1 more Br at 3.88 Å]", "Cm": "4 O at 2.34 Å and 5 Br (4 at 3.24 and 1 at 3.60 Å) [1 more Br at 3.90 Å]", "O": "2 Cm at 2.34 Å and 2 La at 2.38 Å", "Br1": "4 Cm at 3.24 Å and 1 La at 3.61 Å", "Br2": "4 La at 3.24 Å and 1 Cm at 3.60 Å"}, "shortest_distances_of_other_pairs_Å": {"La–Cm": 3.74}, "lowest_mixture_of_other_formulas": [{"formula": "CmOBr", "space_group": "P4/nmm", "share_of_atoms": 0.5, "formation_energy_eV_per_atom": -3.091, "structure_is_by_analogy": true}, {"formula": "LaOBr", "space_group": "P4/nmm", "share_of_atoms": 0.5, "formation_energy_eV_per_atom": -3.334, "structure_is_from": "the Materials Project"}], "energy_above_that_mixture_meV_per_atom": 9}, "notes_on_the_results": {"notes": ["The crystal's relaxation moved far from the starting structure.", "Through its 4 O and 5 Br, La shares faces with 4 La, edges with 8 Cm, and corners with 4 La. Through its 4 O and 5 Br, Cm shares faces with 4 Cm, edges with 8 La, and corners with 4 Cm.", "The crystal's strongest bonds, judged by their lengths, formed layers before its relaxation, and now form a three-dimensional network. A bond that joins them, Cm–Br, has shortened from 4.83 to 3.60 Å.", "The formation energy is relative to double hcp La, antiferromagnetic distorted double hcp Cm, O₂ molecules and solid Br₂."]}, "run_times": {"relaxation_and_ground_state": ["r²SCAN+rVV10 single point, 14 runs (spin-polarised): from 21 s (12 atoms, 32 k-points, light settings) to 2.5 min (12 atoms, 100 k-points, light settings) on 4 vCPUs (Intel Xeon), summing to 16 min.", "r²SCAN+rVV10 single point (12 atoms, 128 k-points, spin-polarised, light settings): 14 s on 16 vCPUs (AMD EPYC).", "r²SCAN+rVV10 relaxation, 2 runs (6 atoms, 64 k-points, spin-polarised): 89 s (2 steps) and 2.8 min (14 steps) on 4 vCPUs (Intel Xeon).", "r²SCAN+rVV10 single point with band energies, 2 runs (12 atoms, 147 k-points, spin-polarised): 32 s (bands at 18 k-points) and 36 s (bands at 40 k-points) on 16 vCPUs (Intel Xeon).", "r²SCAN+rVV10 single point with band energies (12 atoms, 32 k-points, bands at 9 k-points, spin-polarised): 57 s on 4 vCPUs (Intel Xeon).", "r²SCAN+rVV10+SOC single point with band energies, 2 runs (12 atoms, 32 k-points): 70 s (bands at 9 k-points) and 3.1 min (with a search for the band edges over many further k-points) on 16 vCPUs (Intel Xeon).", "Together these used 2.9 vCPU-hours."]}}